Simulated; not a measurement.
{"formula": "La2YAu2", "space_group": "P4/mbm", "property": "orbital make-up of the electronic states", "method": {"name": "r²SCAN, with Löwdin's projections of the states", "program": "our DFT code", "known_error": "In our tests on 61 crystals, our DFT code and VASP agreed within 0.05 eV on a centre and 1 point on a share nine times in ten, but another choice of orbitals often changes a share by 10 to 60% of itself, and typically moves a centre by 0.1 eV, or by 0.3 for an early metal's d and 0.7 for a metal's p."}, "notes": ["Our DFT code projects the states on free atoms' orbitals, made orthogonal by Löwdin's method, and our own script averages over energy, so counts and shares are approximate.", "A shell's centre is the mean energy of the middle 80% of its filled states, over all its element's atoms, and its marks are the means around their 10% and 90% points. Its count includes its share of the bonds, so a formally empty shell has one too.", "Energies are from the Fermi level, and states are counted down to −12 eV, or −17 for La 5d and Y 4d. A shell may have gaps between its marks, so its centre is a mean and needn't be a level. Weight in a distant band can pull a mark far out, and the centre too.", "Densities of states are of both spins, and are converged to about 5%, except beside narrow peaks and in dips. Those at the Fermi level are averaged over about 0.1 eV, so beside a steep edge they take in its tail.", "The rest of the states lies in shells that aren't named, such as most elements' outer s, or in no orbital, as between the atoms. Most metals' empty p shells aren't projected on, so their neighbours' counts and shares take in part of that weight.", "The d shells of La and Y are wide enough to take in part of the neighbours' states, so their weight in the filled states and at the Fermi level can be too high.", "The f shell of La is empty in the free atom, so its count is mixed in from other states, and its weight in the filled states and at the Fermi level depends much on the projection.", "These states are calculated without spin–orbit coupling, which would split Au 5d."], "structure": {"cell": {"a": 8.395, "c": 4.006}, "sites": [["La", "4g", 0.1658, 0.6658, 0], ["Y", "2b", 0, 0, 0.5], ["Au", "4h", 0.3677, 0.8677, 0.5]], "relaxed_in": "r²SCAN", "starting_structure": "a calculated one from the Alexandria database"}, "values": {"filled_shells": {"La 5d": {"electrons_per_atom": 2.4, "centre_eV": -1.95, "lower_mark_eV": -5.3, "upper_mark_eV": -0.2}, "La 4f": {"electrons_per_atom": 0.2, "centre_eV": -1.87, "lower_mark_eV": -5.1, "upper_mark_eV": -0.1}, "Y 4d": {"electrons_per_atom": 1.8, "centre_eV": -1.25, "lower_mark_eV": -4.7, "upper_mark_eV": -0.2}, "Au 5d": {"electrons_per_atom": 9.5, "centre_eV": -5.03, "lower_mark_eV": -5.5, "upper_mark_eV": -4.5}}, "states_at_the_fermi_level_per_eV_per_atom": 1.01, "mean_states_per_eV_per_atom_in_ranges_from_the_fermi_level": {"−1.5 to 0 eV": 0.72, "−0.3 to 0 eV": 0.98, "0 to 0.3 eV": 1.09, "0 to 1.5 eV": 1.31}, "shares_at_the_fermi_level_percent": {"La 5d": 49, "Y 4d": 23, "La 4f": 6, "Au 5d": 2, "the rest": 20}, "states_at_the_fermi_level_per_eV_per_atom_of_its_element": {"La 5d": 1.23, "La 4f": 0.15, "Y 4d": 1.19, "Au 5d": 0.059}}, "ground_state": {"method": "r²SCAN", "program": "our DFT code", "energy_above_hull_meV_per_atom": 38, "magnetic_order": "none"}, "notes_on_the_results": {"notes": ["Within 1.5 eV of the Fermi level the density of states, per eV and atom and averaged over about 0.1 eV, is highest (2.18) at +0.90 eV. It stays above half of that from +0.53 to +1.28 eV. Within 1.5 eV of the Fermi level it is lowest (0.26) at −1.25 eV."]}, "run_times": {"this_property": ["Our DFT code, r²SCAN single point with density of states (10 atoms, 225 k-points, 1,024-point k-mesh for the density of states): 23 s on 16 vCPUs (AMD EPYC)."]}}